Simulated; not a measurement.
{"formula": "AgRhF6", "space_group": "P-1", "property": "pair of antisites", "of": {"defect": "Ag and Rh on each other's sites", "charge": 0}, "method": {"name": "r²SCAN supercell, relaxed in a fixed cell", "program": "dft", "known_error": "It wasn't checked against measurement; in our tests larger cells changed it by up to 0.52 eV, and may change it by more where the two atoms aren't neighbours or leave their sites."}, "notes": ["Two nearby atoms of unlike elements, from among Ag and Rh, were exchanged in a ferromagnetic supercell of 64 atoms that repeats every 10.0 Å, and all atoms were relaxed in the fixed cell.", "This functional tends to spread holes that may really be localised, with a distortion and a deep level, and no starting structure was made to localise a single one.", "Only the neutral defect was calculated, though in a crystal with a gap a charged one may cost less.", "The remaining notes are on the crystal's structure and ground state.", "r²SCAN can choose the wrong magnetic order, or give one to a crystal that really has none."], "caution": "The crystal's structure or ground state is in some doubt; see the notes after the results.", "values": {"energy_to_exchange_two_nearby_atoms_eV": 1.65}, "structure": {"cell": {"a": 4.984, "b": 5.033, "c": 5.552, "alpha": 113.66, "beta": 91.42, "gamma": 118.77}, "sites": [["Ag", "1a", 0, 0, 0], ["Rh", "1f", 0.5, 0, 0.5], ["F", "2i", 0.1223, 0.5743, 0.2773], ["F", "2i", 0.2676, 0.1524, 0.7212], ["F", "2i", 0.4355, 0.173, 0.2643]], "relaxed_in": "r²SCAN", "starting_structure": "a calculated one from the Materials Cloud three-dimensional crystals database, as copied in the data set Massive Atomic Diversity"}, "ground_state": {"method": "r²SCAN", "program": "dft", "energy_above_hull_meV_per_atom": 0, "magnetic_order": "ferromagnetic"}, "notes_on_the_results": {"notes": ["The cheapest pair is Ag–Rh (3.95 Å), whose exchange takes 1.65 eV.", "The mean distance to the atoms that were nearest to each site goes from 2.25 to 1.98 Å with Rh on Ag's site (6 F) and from 1.90 to 2.09 Å with Ag on Rh's site (6 F, which end at 2.02 to 2.31 Å). The distances that shorten by 0.4 Å or more, to under 3.6 Å, are 1 F–Rh from 2.40 to 1.92 Å, 3 F–F from 3.30 to 2.76 Å and 2 F–F from 3.34 to 2.88 Å.", "The exchanged atoms' moments: Rh +0.0 μB, against +0.7 on its own site; Ag −0.6 μB, against +0.5 on its own site. Each is counted in a sphere whose size follows the atom's shortest bond, so part of a change can come from that. It changes the crystal's net moment by −4.00 μB. The crystal's gap in r²SCAN is 0.11 eV, and the swap leaves 1.0 holes in the valence band or near it. Electrons or holes crowd the band of so small a cell, and an estimate of that, 0.03 eV, has been taken off the energy.", "A learned potential (PET-OMat) gave DFT its first guesses, and found no other low minimum by pushing the atoms around this pair, leaving aside any in which it goes back. Also relaxed: Ag–Rh (3.78 Å), 0.12 eV higher; Ag–Rh (3.68 Å), 0.22 eV higher.", "The remaining notes are on the crystal's structure and ground state.", "The crystal's relaxation began in space group R-3 with 8 atoms in the primitive cell, and didn't keep that symmetry.", "Without a U, the gap in r²SCAN of a compound with moments on an open d shell can be several times too narrow.", "The ground state leaves out spin–orbit coupling, which is strong on Rh, and can change or remove the moments, and with them the order and any gap."]}, "run_times": {"this_property": ["The learned potential PET-OMat, relaxations of a supercell with an antisite pair (64 atoms, 3 defect positions): 65 s on 16 vCPUs (AMD EPYC).", "r²SCAN relaxation in a fixed cell, 4 runs (64 atoms, 12 k-points, spin-polarised): from 74 s (5 steps) to 1.8 min (7 steps) on 16 vCPUs (AMD EPYC), summing to 6.0 min.", "r²SCAN single point, 16 runs (spin-polarised): from 9 s (16 atoms, 48 k-points) to 3.1 min (64 atoms, 48 k-points) on 16 vCPUs (AMD EPYC), summing to 18 min.", "Together these used 6.8 vCPU-hours.", "Its runs, timed or not, include those on the perfect crystal."]}}